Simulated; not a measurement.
{"material": "Im-3m Ta(110) on P6₃/mmc Ti(10-10)", "family": "joints between two conductors", "design": {"substrate": "Ti", "film": "Ta", "fit": 1}, "method": "One abrupt interface between two stoichiometric slabs in vacuum, at 0 K, with the film strained to the substrate. Indices are on the axes of each space group's standard setting. Each crystal was relaxed beforehand in r²SCAN+rVV10 in VASP. The learned potential PET-MAD ranked its faces and endings, and with D3 chose the arrangement, and but for magnetic metals and some other magnets set the film's thinning and inner displacements and each slab's far face, which DFT holds as they are. r²SCAN+rVV10 in our DFT code (PAW, 480 eV, dipole correction) relaxed up to 6 Å on each side of the interface, and the same atoms of each slab alone, for up to three pairs of endings. The values are those of the pair with the highest work of separation less the cost of its two cuts, which is the potential's less what the bare slabs gain in DFT.", "check_against_measurements": {"summary": "The works were compared with published values for 30 pairs. The 6 pairs of solid elements, whose values rest on estimated surface energies, were 0.27 J/m² off (root mean square), but the 24 of a metal on a carbide, nitride or boride, mostly measured as liquid drops and then raised by 28% (the median by which the solid metals' calculated surface energies exceed their liquids' measured surface tensions), were 1.3 J/m² too high on average, and their differences hardly beat predicting none (1.15 against 1.26 J/m²). The work functions of 41 faces, nearly all of elements, were 0.31 eV off, and 0.11 eV too low on average. Works between other compounds, and the distance, are unchecked. About a fifth of the library was added after this comparison: most of its magnets, ordered alloys and semimetals, every crystal of over 24 atoms, and those with Pr, Nd or a noble gas.", "properties": {"work of separation": {"bar": "missed, with an error in a change of 1.18 J/m², against a bar of 0.45 and 1.44 for predicting no change", "least_change_taken_as_resolved": "1.45 J/m²"}, "contact potential": {"bar": "missed, with an error in a change of 0.41 eV, against a bar of 0.30 and 0.82 for predicting no change", "least_change_taken_as_resolved": "0.45 eV"}}}, "warnings": ["Nothing tests how far the two crystals would react in time, or whether this interface could be grown. Other faces, endings or oxygen contents can give very different values."], "substrate": {"formula": "Ti", "space_group": "P6_3/mmc", "lattice_lengths_A": [2.93, 2.93, 4.638], "face": "(10-10)", "cells_in_the_ending": 1, "outer_planes_before_relaxing": "Ti, Ti at 0.8 Å, Ti at 2.5 Å", "bare_work_function_eV": 3.96}, "film": {"formula": "Ta", "space_group": "Im-3m", "lattice_lengths_A": [3.294, 3.294, 3.294], "face": "(110)", "cells_in_the_ending": 1, "outer_planes_before_relaxing": "Ta, Ta at 2.3 Å", "note": "The lattice lengths are the unstrained crystal's, and the bare levels the strained film's.", "bare_work_function_eV": 4.93}, "fit": "7 cells of Ta(110) on 4 of Ti(10-10), with [1-13] along [1-21-3], in 54.4 Å² and 75 atoms; the film is strained by +1.8% and −0.5% in the plane and −0.7% along its normal", "values": {"work_of_separation_J_per_m2": 4.52, "shortest_distance_across_A": 2.51, "contact_potential_eV": 0.97}, "standard_errors": {}, "definitions": {"work_of_separation_J_per_m2": "The energy to part the interface into two relaxed slabs, with the film still strained.", "shortest_distance_across_A": "The shortest distance between an atom of the substrate and one of the film.", "contact_potential_eV": "The film's work function less the substrate's, on the bare faces that join."}, "search": ["the learned potential PET-MAD, with D3's dispersion, relaxed 32 placings, and has a work of separation of 4.81 J/m² for this one", "Ti ends, before relaxing and in one cell of its face, in Ti, Ti at 0.8 Å, Ti at 2.5 Å"], "other_endings": [], "bonding": "shortest distance across 2.51 Å (Ta–Ti, the film's atom first); contacts within 1.17 times their covalent radii and 0.7 Å of both atoms' shortest: Ta–Ti 35.0 per nm² at 2.51–3.36 Å", "structure": {"cell_A": [[2.93, 4.638, 0.0], [-8.79, 4.638, 0.0], [0.0, 0.0, 35.84]], "symbols": "Ti Ti Ti Ti Ti Ti Ti Ti Ti Ti Ti Ti Ti Ti Ti Ti Ti Ti Ti Ti Ti Ti Ti Ti Ti Ti Ti Ti Ti Ti Ti Ti Ti Ti Ti Ti Ti Ti Ti Ti Ta Ta Ta Ta Ta Ta Ta Ta Ta Ta Ta Ta Ta Ta Ta Ta Ta Ta Ta Ta Ta Ta Ta Ta Ta Ta Ta Ta Ta Ta Ta Ta Ta Ta Ta", "substrate_atoms": 40, "positions_from_the_learned_potential_A": [[-5.87, 3.48, 7.01], [-4.4, 5.8, 7.81], [-4.4, 8.12, 9.39], [-5.86, 5.8, 10.21], [-5.86, 3.48, 11.9], [-4.39, 5.8, 12.75], [-4.43, 8.11, 14.49], [-5.86, 5.75, 15.13], [-6.04, 3.2, 17.18], [-4.7, 5.7, 17.51], [-2.94, 3.48, 7.01], [-1.47, 5.8, 7.81], [-4.4, 3.48, 9.39], [-2.93, 5.8, 10.21], [-2.93, 3.48, 11.9], [-1.46, 5.8, 12.75], [-4.41, 3.46, 14.48], [-2.93, 5.79, 15.18], [-3.12, 3.54, 17.01], [-1.38, 5.65, 17.57], [-5.87, 8.12, 7.01], [-7.33, 5.8, 7.81], [1.46, 3.48, 9.39], [-0.0, 1.16, 10.21], [-5.86, 8.12, 11.9], [-7.32, 5.8, 12.75], [1.46, 3.49, 14.37], [-0.0, 1.22, 15.16], [-6.04, 8.12, 16.79], [-7.33, 5.58, 17.45], [-0.01, 3.48, 7.01], [-1.47, 1.16, 7.81], [-1.47, 3.48, 9.39], [-0.0, 5.8, 10.21], [-0.0, 3.48, 11.9], [-1.46, 1.16, 12.75], [-1.5, 3.49, 14.55], [0.03, 5.8, 15.22], [0.13, 3.54, 17.16], [-1.42, 1.49, 17.54], [-5.55, 7.8, 28.83], [-8.28, 4.82, 26.65], [-5.56, 7.8, 24.3], [-8.28, 4.8, 21.97], [-5.53, 7.79, 19.51], [1.15, 5.15, 28.83], [-1.58, 2.17, 26.65], [1.14, 5.15, 24.3], [-1.58, 2.16, 22.0], [1.04, 5.04, 19.77], [0.73, 1.84, 28.83], [0.93, 3.5, 26.65], [0.72, 1.84, 24.3], [0.91, 3.49, 21.99], [0.65, 1.88, 19.73], [-3.88, 2.5, 28.83], [-3.67, 4.16, 26.65], [-3.88, 2.5, 24.3], [-3.68, 4.16, 21.99], [-3.86, 2.57, 19.65], [-1.37, 3.83, 28.83], [-1.16, 5.48, 26.65], [-1.37, 3.83, 24.3], [-1.18, 5.49, 21.99], [-1.41, 3.76, 19.66], [-5.97, 4.49, 28.83], [-5.77, 6.15, 26.65], [-5.98, 4.49, 24.3], [-5.76, 6.19, 21.96], [-5.97, 4.54, 19.74], [-3.46, 5.81, 28.83], [-3.25, 7.47, 26.65], [-3.46, 5.82, 24.3], [-3.26, 7.5, 22.0], [-3.36, 5.87, 19.74]], "relaxed_positions_A": [[-5.87, 3.48, 7.01], [-4.4, 5.8, 7.81], [-4.4, 8.12, 9.39], [-5.86, 5.8, 10.21], [-5.86, 3.48, 11.9], [-4.39, 5.8, 12.75], [-4.46, 8.11, 14.49], [-5.88, 5.73, 15.18], [-6.02, 3.23, 17.2], [-4.71, 5.75, 17.6], [-2.94, 3.48, 7.01], [-1.47, 5.8, 7.81], [-4.4, 3.48, 9.39], [-2.93, 5.8, 10.21], [-2.93, 3.48, 11.9], [-1.46, 5.8, 12.75], [-4.42, 3.45, 14.49], [-2.97, 5.79, 15.2], [-3.08, 3.56, 17.07], [-1.37, 5.69, 17.63], [-5.87, 8.12, 7.01], [-7.33, 5.8, 7.81], [1.46, 3.48, 9.39], [-0.0, 1.16, 10.21], [-5.86, 8.12, 11.9], [-7.32, 5.8, 12.75], [1.46, 3.49, 14.41], [-0.03, 1.21, 15.18], [-6.01, 8.17, 16.87], [-7.3, 5.62, 17.48], [-0.01, 3.48, 7.01], [-1.47, 1.16, 7.81], [-1.47, 3.48, 9.39], [-0.0, 5.8, 10.21], [0.0, 3.48, 11.9], [-1.46, 1.16, 12.75], [-1.51, 3.5, 14.54], [0.01, 5.8, 15.24], [0.13, 3.56, 17.14], [-1.41, 1.47, 17.6], [-5.48, 7.81, 28.9], [-8.2, 4.83, 26.71], [-5.48, 7.81, 24.36], [-8.21, 4.81, 22.04], [-5.44, 7.81, 19.61], [1.22, 5.16, 28.9], [-1.5, 2.18, 26.71], [1.21, 5.16, 24.36], [-1.51, 2.16, 22.07], [1.12, 5.04, 19.83], [0.8, 1.85, 28.9], [1.01, 3.5, 26.71], [0.8, 1.85, 24.36], [0.99, 3.48, 22.05], [0.76, 1.86, 19.79], [-3.8, 2.51, 28.9], [-3.6, 4.17, 26.71], [-3.81, 2.51, 24.36], [-3.6, 4.16, 22.07], [-3.79, 2.57, 19.74], [-1.29, 3.83, 28.9], [-1.09, 5.49, 26.71], [-1.3, 3.83, 24.36], [-1.11, 5.49, 22.06], [-1.35, 3.76, 19.72], [-5.9, 4.5, 28.9], [-5.69, 6.15, 26.71], [-5.9, 4.5, 24.36], [-5.68, 6.19, 22.04], [-5.88, 4.54, 19.84], [-3.38, 5.82, 28.9], [-3.18, 7.48, 26.71], [-3.39, 5.82, 24.36], [-3.18, 7.51, 22.08], [-3.3, 5.86, 19.82]], "largest_force_eV_per_A": 0.059}, "run_times": ["structure search with the learned potential PET-MAD and D3 (75 atoms): 109 s on 16 vCPUs (AMD EPYC).", "r²SCAN+rVV10 relaxation of a slab in our DFT code, 3 runs (35 to 75 atoms): 51 to 332 s each on 16 vCPUs (Intel Xeon).", "r²SCAN+rVV10 single point of a slab in our DFT code, 3 runs (35 to 75 atoms): 59 to 363 s each on 16 vCPUs (Intel Xeon)."]}